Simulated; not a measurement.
{"formula": "In2Ti2O7", "space_group": "C2/m", "property": "point defect", "of": {"defect": "Er on In's site"}, "method": {"name": "HSE06 supercell at one k-point, with the atoms held where r²SCAN left them after a search in PBEsol, and corrected for its size, with the 4f electrons of Er held in the core, as many as Er³⁺ has", "program": "VASP 6.6.1, with our DFT code for the band gap and the permittivities, and pydefect 0.10.1 for the correction", "known_error": "This sort of defect wasn't checked systematically, but donors' levels deeper than 0.1 eV were 0.3 eV from measured ones on average, and anion vacancies' 0.5 eV; any level at which the 4f shell of Er gains or loses an electron is missing, and so is any charge that needs one."}, "notes": ["Charges from +2 to −2 were calculated, in a supercell of 66 atoms whose images lie 10.4 Å apart. There, at one mean-value k-point, away from Γ, VASP relaxed 16 defect structures with PBEsol, and then, with r²SCAN, the best at each charge that the defect held. A relaxation stops, often at its first step in the second functional, once it is predicted to gain under 4 meV more in the first or 8 meV in the second, and that gain is counted. One that runs out of steps may have up to 50 meV left. The size correction (after Kumagai and Oba) uses a static permittivity of 10.6 to 18.1 by axis.", "An electron that might trap itself beside it wasn't sought.", "The remaining notes are on the crystal's structure and ground state.", "In a wide-gap oxide of Ti, V, Nb, Ta, Mo or W, the gap in r²SCAN is typically 0 to 15% below the measured edge of absorption, by our tests."], "caution": "Some of these results are doubtful; see the notes after them.", "structure": {"cell": {"a": 6.493, "b": 9.064, "c": 5.208, "beta": 100.72}, "sites": [["In", "4g", 0, 0.3117, 0], ["Ti", "4i", 0.2501, 0, 0.3994], ["O", "2c", 0, 0, 0.5], ["O", "4i", 0.429, 0, 0.7271], ["O", "8j", 0.2322, 0.1699, 0.2062]], "relaxed_in": "r²SCAN", "starting_structure": "a calculated one, made by putting other elements into a structure from the Materials Project or the Crystallography Open Database and relaxing it with the learned potential PET-OMat"}, "values": {"stable_charges": null, "transition_levels": null}, "ground_state": {"method": "r²SCAN", "program": "our DFT code", "energy_above_hull_meV_per_atom": 33, "magnetic_order": "none"}, "notes_on_the_results": {"notes": ["VASP then ran HSE06 on two of the defect's structures and on the perfect cell, with the atoms held. Those are the states that were stable in r²SCAN or might become so, and the hybrid hasn't tested any other charge. The valence-band top is the perfect cell's highest level, moved by r²SCAN's step from its k-point to the true top, and the gap of 4.9 eV is HSE06's by our DFT code.", "Its levels in HSE06 aren't settled, since the study in r²SCAN, with self-interaction taken out, traps a hole on it, and the hybrid binds it less than that study does, and by under 0.6 eV if at all, on a structure from that study.", "Counting from the valence-band top, the study from r²SCAN's energies, in the same gap, has (+1/0) at 0.45 eV. That study's energy at a charge of +1 isn't plain r²SCAN's, whose self-interaction tends to spread a carrier. The trapped hole's energy is taken from its orbital, as calculated in the same structure without that carrier. Not all of that study's levels are settled.", "These further numbers aren't settled. By HSE06's own states, at +1 and 0, (+1/0) lies 0.22 eV above the valence-band top."]}, "run_times": {"this_property": ["Our DFT code, r²SCAN single point (11 atoms, 64 k-points): 7 s on 4 vCPUs (AMD EPYC).", "Our DFT code, HSE06 single point with band energies (11 atoms, 36 k-points, bands at 5 k-points): 35 s on 16 vCPUs (AMD EPYC).", "Our DFT code, r²SCAN single point with band energies (11 atoms, 144 k-points, bands at 4 k-points): 9 s on 4 vCPUs (AMD EPYC).", "Our DFT code, r²SCAN DFPT Γ-point phonons, permittivity and Born charges with their ground state (11 atoms, 64 k-points, further k-points of its own for the field's response): 20 s on 16 vCPUs (AMD EPYC).", "pydefect, finite-size charge corrections, 21 runs: 2 to 3 s each on 4 vCPUs, summing to 49 s.", "Its runs, timed or not, include those on the perfect crystal, and the semilocal search for the defect's structures."]}}